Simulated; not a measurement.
{"film": "hydrogenated amorphous silicon carbonitride (SiCN:H) with 21% H", "guest": "Cd", "charge": "0", "method": "Plane-wave PAW DFT in our DFT code, at Γ, in fixed periodic cells with one added atom of the guest. Many starts were proposed by a learned potential, and r²SCAN found every structure here, with a cutoff of 330 eV, coarse grids and a held total spin. Energies are single points at those structures, with a free spin and the program's search for lower electronic states, in r²SCAN, r²SCAN+rVV10 and PBEsol at 570 eV, and in HSE06 and DD-PBE0 at 510 eV. (The cutoffs are smooth, and the program's warnings quote their upper ends, 10% higher.) Another method may prefer another site, spin or path than r²SCAN's. DD-PBE0 is PBE0 with 1/ε∞ of exact exchange, here 0.23. A full shell with a wide gap was tested for a magnetic state only in r²SCAN. There is no spin–orbit coupling, and no thermal or zero-point term. A cell's highest filled and lowest empty Kohn–Sham levels are given where they lie at the guest, shifted for its images, which can put them outside the gap.", "cells": "The film is modelled by 5 periodic cells, with no surface, which were chosen from 12 for a low energy and a wide gap. Each was built from chosen groups, with no dangling bond, by Wooten, Winer and Weaire's bond switching on our own rough springs, at a chosen 2.35 g/cm³, so its chemistry is assumed, and a deposited film has more defects. The learned potential PET-MAD-S 1.6 then relaxed each, with or without a brief anneal, and kept whichever of 60 or more local disturbances lowered it, and r²SCAN+rVV10 relaxed it to zero stress. This record uses 2 of them. Once relaxed, the first has one twofold N.", "check_against_measurements": "This film and charge haven't been checked. In the method's main check, which it missed, singly charged ions' barriers in SiO₂ and As₂Se₃ were about a quarter too low. Six looser comparisons were from 56% too low to 31% too high, and four disputed or doubtful measurements were missed by factors of 2 to 9.", "known_errors": "Cells' barriers scatter by a median 21% of their mean. A missed chain leaves a barrier too high, and a missed site too low. Searched twice as hard from another seed, 11 barriers under 2.8 eV moved by a mean of 7% (37% at worst). Higher ones are usually too high: 11 moved by a mean of 12% (39% at worst), mostly downwards. The RPA, at r²SCAN's structures, differed from 113 full shells' barriers by a mean of 4%, and VASP's r²SCAN from 14 barriers by 1%. In cells four times as large, 9 barriers at charge +1 moved by a mean of 1.4%, and 3 other saddles weren't found again. Real films have rarer and deeper traps, and other defects, than a few small cells do.", "film_alone": {"atoms_in_a_cell": {"Si": 46, "N": 32, "C": 26, "H": 28}, "density_g_per_cm3": 2.51, "r²SCAN_permittivity_at_Γ_as_a_median_of_three_cells": {"static": 7.48, "optical": 4.29}, "gap_at_Γ_eV": {"r²SCAN": 3.16, "r²SCAN+rVV10": 3.14, "PBEsol": 2.68, "HSE06": 3.91, "DD-PBE0": 4.5}, "flaws_summed_over_these_cells": {"N with 2 bonds": 1, "C with 5 bonds": 1, "Si with 5 bonds": 1, "N with 4 bonds": 1}}, "definitions": "A cell's barrier is the highest top on the lowest chain of hops found that takes the guest from its lowest site to a site at least 10 Å away, and counts from the lowest site. The search, in r²SCAN, pulled the guest from the low sites in many directions, ran elastic bands between some of them, converged the saddles that mattered, and relaxed to both sides of each. The other methods were run only at the first site and r²SCAN's one or two highest tops, so they can miss their own highest. It's that atom's own barrier, with no field and no other defect. The charge is the whole cell's, and the barrier has no correction for its images. The film's strain energy is that of its atoms as they stand, with the guest taken away, over the untouched film. Its lasting change compares the last site with the first, each emptied and relaxed. Two of the film's atoms count as bonded up to 0.33 Å over their covalent radii's sum, unless both are Si, Ge, B or P and they share two or more N, O or C neighbours. A bond is listed as broken or made only if their distance also changes by over 0.5 Å, and a metal's contacts with metals, Si or Ge aren't listed.", "this_charge's_mean_energy_over_the_stablest_at_mid-gap_eV": {"r²SCAN": 0.0, "HSE06": 0.0}, "methods_spread_percent_of_r²SCAN's": 7, "methods_agree_on_the_cells'_order": true, "by_cell": {"cell 1": {"search": "11 paths that a learned potential proposed, 434 pulls (83 of them drawing together atoms of the film that had lost a bond) and 10 bands met 144 sites and 75 converged saddles, in 19,254 force calls, of which the last 7,570 gained little or nothing.", "r²SCAN": {"lowest_site": {"film's_bonds_changed": {"broken": {"Si–C": 3, "Si–N": 2, "Si–H": 1}, "made": {"Si–N": 3, "Si–C": 2, "Si–H": 1}}, "neighbours_Å": "N 2.42, Si 2.49, N 2.56", "guest's_Bader_charge_e": 0.49, "cell's_moment_μB": 0, "film's_strain_energy_eV": -0.79, "atoms_within_3.6_Å_of_the_guest_xyz": "N 1.74 -1.13 1.25; Si 0.80 2.04 -1.18; H -1.23 -1.77 1.37; N -1.48 1.44 1.53; H 1.10 -1.31 -2.06; H -1.69 0.62 2.10; H 1.35 -2.07 1.37; H -0.18 -2.45 -1.56; H -2.35 -1.30 -1.47; C 0.32 -1.99 -2.42; N 1.52 1.51 2.41; Si 1.66 -0.17 2.79; N 2.48 2.00 -0.92; Si -0.12 2.28 2.46; N -0.26 3.37 -0.84; N 0.69 2.09 -2.81"}, "highest_top": {"distance_from_the_lowest_site_Å": 6.1, "film's_bonds_changed_since_then": {"broken": {"Si–C": 1, "Si–N": 2}, "made": {"Si–N": 1}}, "neighbours_Å": "N 2.12, C 2.26, Si 2.48, Si 2.84", "guest's_Bader_charge_e": 0.57, "cell's_moment_μB": 0.0, "guest's_Hirshfeld_moment_μB": 0.03, "highest_filled_level": {"over_the_film's_valence_edge_eV": 0.47, "share_on_the_guest": 0.12}, "lowest_empty_level": {"over_the_film's_valence_edge_eV": 1.17, "share_on_the_guest": 0.15}, "film's_strain_energy_eV": 2.04, "atoms_within_3.6_Å_of_the_guest_xyz": "N -0.32 -1.76 1.14; C 1.50 1.24 -1.15; H -0.87 -1.22 1.80; Si -1.55 1.81 -0.70; Si 1.92 -0.32 -1.88; Si -1.94 -0.72 -1.95; N -2.71 0.61 -1.13; N 0.89 -1.45 -2.50; H 1.86 -0.10 2.57; Si 1.97 2.80 -0.17; Si 0.70 2.32 -2.46; Si 0.89 -2.74 1.95; N -0.98 2.56 -2.20; H 3.46 0.59 0.60"}, "hops": [{"top_eV": 0.98, "neighbours_at_the_top_Å": "N 2.61, Si 3.01", "next_site_eV": 0.63, "neighbours_there_Å": "none (the nearest is H at 2.47)", "guest_moves_Å": 0.7, "film's_largest_move_Å": 1.0, "lesser_sites_passed": 1}, {"top_eV": 2.12, "neighbours_at_the_top_Å": "H 2.05, H 2.10, H 2.13", "next_site_eV": 0.15, "neighbours_there_Å": "Si 3.04", "guest_moves_Å": 4.6, "film's_largest_move_Å": 1.3, "lesser_sites_passed": 1}, {"neighbours_at_the_top_Å": "N 2.12, C 2.26, Si 2.48, Si 2.84", "next_site_eV": 2.15, "neighbours_there_Å": "N 2.14, N 2.25, Si 2.38, N 2.58", "guest_moves_Å": 4.4, "film's_largest_move_Å": 1.1, "lesser_sites_passed": 1}, {"top_eV": 2.54, "neighbours_at_the_top_Å": "N 2.21, N 2.23, N 2.50, Si 2.95", "next_site_eV": 1.84, "neighbours_there_Å": "H 2.06, N 2.12, N 2.15, N 2.65, N 2.68", "guest_moves_Å": 2.5, "film's_largest_move_Å": 1.3, "lesser_sites_passed": 1}], "film's_bonds_changed_at_the_end": {"broken": {"Si–N": 3}, "made": {"Si–N": 1}}, "lasting_change_in_the_film_eV": -0.23}}, "cell 2": {"search": "16 paths that a learned potential proposed, 540 pulls (172 of them drawing together atoms of the film that had lost a bond) and 18 bands met 232 sites and 80 converged saddles, in 26,645 force calls, of which the last 7,847 gained little or nothing.", "r²SCAN": {"lowest_site": {"film's_bonds_changed": {"broken": {"Si–C": 1, "C–H": 1}, "made": {"Si–C": 1, "C–H": 1}}, "neighbours_Å": "none (the nearest is H at 2.45)", "guest's_Bader_charge_e": 0.12, "cell's_moment_μB": 0, "film's_strain_energy_eV": -1.3, "atoms_within_3.6_Å_of_the_guest_xyz": "H -0.84 2.16 0.78; H -1.57 0.37 -2.09; H 2.06 -1.86 0.49; H 0.23 -2.35 -1.55; H 2.76 0.10 -0.69; H -1.62 0.98 2.36; H 1.36 2.72 -0.44; N -1.18 -1.90 2.40; N -3.23 -1.18 0.43; C -1.00 0.98 3.26; Si 0.75 -3.44 -0.70"}, "highest_top": {"distance_from_the_lowest_site_Å": 10.7, "film's_bonds_changed_since_then": {"broken": {"Si–N": 1, "Si–C": 3, "C–H": 1}, "made": {"Si–N": 1, "Si–H": 1}}, "neighbours_Å": "H 2.14, C 2.18, N 2.33, C 2.54, Si 2.65", "guest's_Bader_charge_e": 0.9, "cell's_moment_μB": 0, "film's_strain_energy_eV": 4.66, "atoms_within_3.6_Å_of_the_guest_xyz": "H 0.36 2.06 -0.46; C 1.12 -1.44 -1.19; N -1.54 -0.55 -1.65; C 0.11 1.50 2.05; Si 0.16 -0.30 2.63; H 1.83 -0.86 -1.76; H -2.38 -0.72 -1.11; Si 1.22 2.32 0.76; Si -0.42 -1.88 -2.01; H 1.57 -2.27 -0.66; H -0.92 1.87 1.98; H 2.86 -0.97 -0.29; C -1.22 -1.37 2.52; C 1.87 -1.16 2.43; H 1.57 -2.16 2.09; Si -1.72 0.73 -2.85; H -1.61 -3.10 -0.53; C 2.98 1.84 0.59; N -2.42 1.89 -1.79; H -3.34 -0.75 0.95"}, "hops": [{"top_eV": 2.34, "neighbours_at_the_top_Å": "H 1.69, N 2.34, Si 3.00, Si 3.15", "next_site_eV": 0.63, "neighbours_there_Å": "H 1.68, C 2.21, Si 3.08", "guest_moves_Å": 2.2, "film's_largest_move_Å": 2.7}, {"top_eV": 2.81, "neighbours_at_the_top_Å": "H 1.86, N 2.23, C 2.34, C 2.70", "next_site_eV": 1.9, "neighbours_there_Å": "N 2.08, C 2.32, C 2.60", "guest_moves_Å": 4.3, "film's_largest_move_Å": 1.8, "lesser_sites_passed": 2}, {"top_eV": 2.59, "neighbours_at_the_top_Å": "H 1.93, H 2.14, C 2.28", "next_site_eV": 2.05, "neighbours_there_Å": "H 2.10, H 2.19, N 2.32, H 2.35, C 2.36", "guest_moves_Å": 3.0, "film's_largest_move_Å": 1.1, "lesser_sites_passed": 1}, {"top_eV": 3.6, "neighbours_at_the_top_Å": "H 1.93, H 2.11, C 2.39, N 2.44, Si 2.56, N 2.63, C 2.74", "next_site_eV": 2.57, "neighbours_there_Å": "C 2.19, H 2.25, N 2.34, C 2.44, Si 2.68", "guest_moves_Å": 4.8, "film's_largest_move_Å": 1.3, "lesser_sites_passed": 1}, {"neighbours_at_the_top_Å": "H 2.14, C 2.18, N 2.33, C 2.54, Si 2.65", "next_site_eV": 2.62, "neighbours_there_Å": "H 2.03, C 2.15, N 2.45, N 2.63", "guest_moves_Å": 3.9, "film's_largest_move_Å": 1.7, "lesser_sites_passed": 1}], "film's_bonds_changed_at_the_end": {"broken": {"Si–N": 1, "Si–C": 3, "C–H": 1}, "made": {"Si–H": 1}}, "lasting_change_in_the_film_eV": 4.07}}}, "doubts": ["Some of these results are doubtful; see the notes after them."], "notes_on_the_results": {"doubts": ["At the lowest site in cell 1, the guest binds to or undoes a flaw of the cell's own (C with 5 bonds, N with 2 bonds), which may hold some of the charge, and may be rarer in a real film.", "In cell 2 the guest leaves the film damaged, so a lower way probably exists, which may be a collective one."]}, "run_times": ["further relaxations at one charge, in r²SCAN at the searches' cutoff, in our DFT code, 2 runs (133 atoms): 41 to 73 s each on one H100.", "a stretch of the search for hops, in r²SCAN at the searches' cutoff, in our DFT code, 4 runs (133 atoms): 295 to 2,054 s each on one H100.", "searches for saddles and their ends with a learned potential, and not DFT, 4 runs (133 atoms): 283 to 407 s each on one shared H100.", "saddles from proposed paths, in r²SCAN at the searches' cutoff, in our DFT code, 2 runs (133 atoms): 337 to 457 s each on one H100.", "bands that could complete a lower chain, in r²SCAN at the searches' cutoff, in our DFT code, 2 runs (133 atoms): 76 to 92 s each on one H100.", "single points in r²SCAN, with the search for lower states, in our DFT code, 8 runs (132 to 133 atoms): 124 to 333 s each on 8 vCPUs (AMD EPYC 9755).", "single points in r²SCAN, then r²SCAN+rVV10, then PBEsol, with the search for lower states, in our DFT code, 5 runs (133 atoms): 66 to 373 s each on 8 vCPUs (AMD EPYC 9755).", "single points in HSE06, then DD-PBE0, with the search for lower states, in our DFT code, 5 runs (133 atoms): 14 to 39 s each on one H100.", "relaxations of the film with the guest taken out, in r²SCAN at the searches' cutoff, in our DFT code, 2 runs (132 atoms): 165 to 226 s each on 4 vCPUs (AMD EPYC 9755)."]}